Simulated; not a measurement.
{"formula": "YZn3Sb3", "space_group": "P6_3/mmc", "property": "relaxed structure and formation energy", "method": {"name": "r²SCAN+rVV10", "program": "dft"}, "notes": ["A learned potential took the relaxation's first steps, and DFT finished it. No distortion of lower symmetry was looked for, except any that an order of spins or orbitals brings, so the crystal may be unstable against one.", "The values with spin–orbit coupling rest on a further run, with no atom moved. All the others leave it out. The states at the Fermi level that it has with the coupling are averaged over about 0.1 eV.", "The hull is built from a list of measured and predicted phases of these elements, in the same method. Most of those were relaxed by a learned potential and then loosely by DFT, which in a few left the potential's cell as it was.", "In our tests the cohesive energies of 22 transition metals missed by 0.4 eV per atom on average, and a compound carries its elements' errors in proportion.", "A label such as Zn1 counts that element's sites, in the structure's order.", "The formation energy is relative to hcp Y (ferromagnetic in r²SCAN+rVV10, unlike the real metal; the moments lower that metal by about 40 meV per Y atom), hcp Zn and rhombohedral Sb.", "Our list of phases has no other structure of this formula, so none was compared."], "caution": "Some of these results are doubtful; see the notes after them.", "structure": {"cell": {"a": 4.398, "c": 21.589}, "sites": [["Y", "2a", 0, 0, 0], ["Zn", "2c", "1/3", "2/3", 0.25], ["Zn", "4f", "1/3", "2/3", 0.6262], ["Sb", "2d", "1/3", "2/3", 0.75], ["Sb", "4f", "1/3", "2/3", 0.0848]], "relaxed_in": "r²SCAN+rVV10", "before_relaxation": {"source": "a guess, made by putting other elements into another crystal's structure, and relaxing or resizing it with learned potentials", "space_group": "P6_3/mmc", "cell": {"a": 4.412, "c": 21.742}, "sites": [["Y", "2a", 0, 0, 0], ["Zn", "2c", "1/3", "2/3", 0.25], ["Zn", "4f", "1/3", "2/3", 0.6265], ["Sb", "2d", "1/3", "2/3", 0.75], ["Sb", "4f", "1/3", "2/3", 0.0849]]}}, "values": {"formation_energy_eV_per_atom": -0.389, "energy_above_hull_meV_per_atom": 45, "cohesive_energy_eV_per_atom": 2.93, "band_gap_eV": 0.06, "gap_is_direct": false, "least_direct_gap_eV": 0.35, "density_g_per_cm3": 5.97, "volume_Å3_per_atom": 25.83, "magnetic_order": "none", "formation_energy_with_spin_orbit_eV_per_atom": -0.389, "band_gap_with_spin_orbit_eV": 0.0, "states_at_fermi_level_with_spin_orbit_per_eV_per_atom": 0.06, "dimensions_of_bonding": 3, "is_polar": false, "nearest_neighbours_Å": {"Zn–Sb": 2.54, "Y–Sb": 3.13}, "neighbours": {"Y": "6 Sb at 3.13 Å [octahedron]", "Zn1": "3 Sb at 2.54 Å [trigonal plane]", "Zn2": "4 Sb (1 at 2.67 and 3 at 2.69 Å) [tetrahedron]", "Sb1": "5 Zn (3 at 2.54 and 2 at 2.67 Å) [trigonal bipyramid]", "Sb2": "3 Zn at 2.69 Å and 3 Y at 3.13 Å"}, "shortest_distances_of_other_pairs_Å": {"Zn–Zn": 3.69, "Y–Zn": 3.72}, "lowest_mixture_of_other_formulas": [{"formula": "ZnSb", "space_group": "Pbca", "share_of_atoms": 0.595, "formation_energy_eV_per_atom": -0.055, "structure_is_from": "the Materials Project"}, {"formula": "YSb", "space_group": "Fm-3m", "share_of_atoms": 0.262, "formation_energy_eV_per_atom": -1.405, "structure_is_from": "the Materials Project"}, {"formula": "YZn11", "space_group": "I4_1/amd", "share_of_atoms": 0.143, "formation_energy_eV_per_atom": -0.235, "structure_is_by_analogy": true}], "energy_above_that_mixture_meV_per_atom": 45}, "notes_on_the_results": {"notes": ["With a gap as narrow as this crystal's, r²SCAN+rVV10 can put the wrong valley lowest, as it does in Ge.", "The relaxed crystal is itself among the listed phases, one built by analogy with a form of YZn₃P₃.", "No lower state came from starting with parallel spins.", "The band gap is indirect, from Γ to M. The least direct gap lies at Γ.", "With spin–orbit coupling it has no gap, as the valence and conduction bands overlap by at least 0.14 eV.", "In r²SCAN+rVV10, a gap as narrow as this crystal's is often half the real one, or less."], "on_the_method": {"known_error": "On compounds with a large volume per atom in our tests, it missed measured formation enthalpies by 0.06 eV per atom and volumes by 1.7% on average. Its competing phases and elements may have used any of our builds. Put on one zero, their energies agreed within 0.13 meV per atom in nine of ten, but about one magnetic run in fifty ended in another state."}}, "run_times": {"relaxation_and_ground_state": ["The learned potential PET-MAD, first guess at the structure, which DFT may not use (14 atoms): 15 s on 4 vCPUs (AMD EPYC).", "r²SCAN+rVV10 single point, 3 runs (14 atoms): from 11 s (128 k-points, light settings) to 19 s (50 k-points, spin-polarised) on 4 vCPUs (AMD EPYC), summing to 44 s.", "r²SCAN+rVV10 single point, 3 runs (14 atoms): from 6 s to 8 s (both of those: 128 k-points, spin-polarised, light settings) on 16 vCPUs (AMD EPYC), summing to 21 s.", "r²SCAN+rVV10 relaxation, 2 runs (14 atoms): 7 s (162 k-points, 2 steps) and 9 s (98 k-points, 5 steps) on 16 vCPUs (AMD EPYC).", "r²SCAN+rVV10 single point with band energies, 2 runs (14 atoms, 162 k-points): 7 s (bands at 18 k-points) and 12 s (bands at 75 k-points) on 16 vCPUs (AMD EPYC).", "r²SCAN+rVV10+SOC single point with band energies (14 atoms, 128 k-points, bands at 9 k-points): 16 s on 16 vCPUs (AMD EPYC).", "r²SCAN+rVV10+SOC single point with density of states (14 atoms, 98 k-points, 784-point k-mesh for the density of states): 33 s on 16 vCPUs (AMD EPYC).", "Together these used 32 vCPU-minutes."]}}